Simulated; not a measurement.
{"formula": "K4Sr2TiP4", "space_group": "Cc", "property": "spin–orbit splittings at the band edges", "method": {"name": "r²SCAN with spin–orbit coupling", "program": "dft", "known_error": "In our tests on 11 semiconductors with no atom heavier than tellurium, r²SCAN's split-off energies were typically 5% under the measured ones (in Carrier and Wei, arXiv:cond-mat/0403409), while its gaps are usually too narrow, and its spin splittings have had only one test against measurement (Sakano et al., arXiv:1205.3005)."}, "notes": ["The bands, and so the gap, were made self-consistent with spin–orbit coupling, with no atom moved.", "Coordinates of k are in the reciprocal axes of the conventional cell.", "The remaining notes are on the crystal's structure and ground state.", "The gap in r²SCAN+rVV10 is typically 20 to 30% too narrow, by our tests."], "values": {"r²SCAN_gap_without_the_coupling_eV": 1.72, "r²SCAN_gap_with_the_coupling_eV": 1.72, "valence_top_at": "Γ", "conduction_bottom_at": "near k = (0.67, 0, 0)", "valence_spin_splitting_meV": 0, "valence_spin_splitting_coefficient_α_eV_Å": "under 0.05", "conduction_spin_splitting_meV": 1}, "structure": {"cell": {"a": 10.043, "b": 17.221, "c": 7.552, "beta": 93.63}, "sites": [["K", "4a", 0, 0.0698, 0], ["K", "4a", 0.0171, 0.2649, 0.852], ["K", "4a", 0.0995, 0.4277, 0.5712], ["K", "4a", 0.3032, 0.3573, 0.0413], ["Sr", "4a", 0.1041, 0.233, 0.3437], ["Sr", "4a", 0.3084, 0.0267, 0.358], ["Ti", "4a", 0.3056, 0.1649, 0.7456], ["P", "4a", 0.003, 0.4021, 0.1626], ["P", "4a", 0.1158, 0.0972, 0.6112], ["P", "4a", 0.294, 0.157, 0.0649], ["P", "4a", 0.3123, 0.295, 0.6409]], "relaxed_in": "r²SCAN+rVV10", "starting_structure": "a calculated one from the Open Quantum Materials Database"}, "ground_state": {"method": "r²SCAN+rVV10", "program": "dft", "energy_above_hull_meV_per_atom": 0, "magnetic_order": "none"}, "notes_on_the_results": {"notes": ["Without the coupling, neither edge is a threefold level that lies clear of the other bands, so no split-off energy is given.", "Spins at the valence edge: the band's two branches lie within 1 meV of each other. Near Γ they have no splitting that is linear in k, or one with a coefficient under 0.05 eV Å. The fit gives about 0.036, which is too small to be resolved here.", "Spins at the conduction edge: the band's two branches lie within 1 meV of each other. The edge is a valley away from the k-points at which time reversal makes them meet, so it has no linear coefficient."]}, "run_times": {"this_property": ["r²SCAN single point (22 atoms, 16 k-points): 29 s on 4 vCPUs (Intel Xeon).", "r²SCAN single point (22 atoms, 72 k-points): 35 s on 16 vCPUs (Intel Xeon).", "r²SCAN single point with band energies, 2 runs (22 atoms, 16 k-points): 15 s (bands at 49 k-points) and 23 s (bands at 25 k-points) on 16 vCPUs.", "r²SCAN+SOC single point with band energies (22 atoms, 16 k-points, with a search for the band edges over many further k-points): 5.0 min on 16 vCPUs (Intel Xeon).", "Together these used 1.7 vCPU-hours."]}}